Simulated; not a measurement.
{"material": "amorphous B₀.₈Y₀.₂O₁.₅ on 4H-SiC", "family": "amorphous insulators on GaN and silicon carbide", "design": {"channel": "4H-SiC", "host": "B", "guest": "Y", "share": 0.2, "nitrogen": 0}, "what": "one cell of amorphous B₀.₈Y₀.₂O₁.₅", "formula": "Y10B40O75", "method": "Quenched from the melt with the learned potential PET-MAD, which also gave the vibrations, and relaxed with its cell in r²SCAN (our DFT code). The gap with vibrations is from one snapshot, so its difference from the gap at rest is noisy. A gap is at Γ. It passes over one filled level for every 20 anions, and up to as many empty ones that are spread over fewer than ten atoms. The optical permittivity is from r²SCAN in VASP.", "check_against_measurements": {"summary": "Barriers for holes were compared with 18 photoemission values from three groups, mostly of simple oxides on GaN. A change of insulator within one group's values was 0.63 eV off, against 1.03 eV for predicting no change, but among the metal oxides alone it was hardly better than predicting no change. Barriers for electrons failed the same check (1.6 eV off, no better than no change), and oxynitrides, the interface's own dipole and the other properties are unchecked.", "properties": {"barrier for holes": {"bar": "missed, with an error in a change of 0.63 eV, where 0.5 was allowed and predicting no change gives 1.03", "least_change_taken_as_resolved": "0.65 eV"}}, "failed": {"barrier for electrons": "an error in a change of 1.63 eV, against a bar of 0.50 and 1.60 for predicting no change"}}, "known_limit": "Against 12 measured cases on GaN and SiC, ten of this method's conduction edges were within about 0.8 eV, as often high as low. MgO's was about 3 eV too low, and that of an oxide of Al and Ti 1.5 eV too high. So a change in the barrier for electrons between insulators was no better than predicting none.", "caveats": ["By our own rule, a cell is partly crystallised if its cations' strongest Bragg peak is over half a perfect crystal's. Glassy ones have 0.15 to 0.4 of it, and some lie between.", "The hybrid's gaps of these glasses can miss those of real films by about 2 eV either way. Silica's is 9.9 eV against a measured 8.9 (Afanas'ev and Stesmans, 2000), and MgO's barriers on GaN are 2.3 eV for holes and 0.1 for electrons, against a measured 1.2 and 2.8 (Supardan and colleagues, 2019)."], "quench_ps": 14.7, "partly_crystallised": false, "density_g_cm3": 2.497, "optical_permittivity_zz": 2.36, "gap_ev": {"r2scan": 5.48, "hse06": 6.65, "dielectric_dependent_pbe0": 9.175, "dielectric_dependent_pbe0_with_vibrations": 8.801}, "cations": {"B": {"anions_around": 3.1, "median_bond_angstrom": 1.378}, "Y": {"anions_around": 7.1, "median_bond_angstrom": 2.37}}, "largest_force_left_ev_angstrom": 1.228, "structure_from_learned_potential": {"lattice_angstrom": [[11.917, 0.0, 0.0], [0.0, 11.917, 0.0], [0.0, 0.0, 11.917]], "sites_fractional": [["O", 0.618, 0.2323, 0.9428], ["O", 0.5286, 0.5891, 0.4868], ["Y", 0.4946, 0.1042, 0.9118], ["O", 0.6777, 0.4764, 0.4133], ["B", 0.1172, 0.3139, 0.1151], ["O", 0.7224, 0.4586, 0.2106], ["O", 0.7188, 0.2013, 0.4974], ["B", 0.5167, 0.0752, 0.4053], ["B", 0.5996, 0.9483, 0.772], ["O", 0.2544, 0.7586, 0.6598], ["O", 0.3044, 0.9773, 0.579], ["O", 0.8132, 0.7615, 0.4776], ["B", 0.2313, 0.0197, 0.6541], ["B", 0.5302, 0.8707, 0.4817], ["O", 0.0363, 0.4603, 0.5351], ["B", 0.0639, 0.5737, 0.4965], ["O", 0.9939, 0.5987, 0.2175], ["Y", 0.9295, 0.4391, 0.1704], ["O", 0.5797, 0.3178, 0.1669], ["B", 0.3986, 0.637, 0.8349], ["O", 0.8572, 0.3085, 0.5937], ["O", 0.1758, 0.7498, 0.9104], ["O", 0.8577, 0.4395, 0.3531], ["B", 0.437, 0.6845, 0.0333], ["O", 0.3972, 0.2414, 0.8489], ["O", 0.9886, 0.1999, 0.8543], ["B", 0.3347, 0.1982, 0.4295], ["O", 0.3156, 0.3138, 0.4287], ["O", 0.7769, 0.2843, 0.1339], ["O", 0.5191, 0.3993, 0.8865], ["O", 0.4853, 0.9686, 0.4323], ["B", 0.7495, 0.4546, 0.3229], ["B", 0.0245, 0.9166, 0.4149], ["O", 0.2339, 0.9813, 0.7618], ["O", 0.782, 0.0825, 0.1503], ["O", 0.0755, 0.3304, 0.2294], ["B", 0.0279, 0.2732, 0.935], ["B", 0.4026, 0.561, 0.2013], ["O", 0.2096, 0.3615, 0.6751], ["O", 0.4001, 0.4067, 0.7332], ["B", 0.5993, 0.3402, 0.9437], ["O", 0.127, 0.4307, 0.0674], ["B", 0.1944, 0.6407, 0.8984], ["Y", 0.2879, 0.94, 0.3914], ["O", 0.2996, 0.7523, 0.3861], ["O", 0.7476, 0.5821, 0.6778], ["B", 0.3101, 0.4025, 0.6637], ["O", 0.423, 0.9034, 0.9072], ["B", 0.4018, 0.0497, 0.1449], ["O", 0.495, 0.3999, 0.431], ["B", 0.3254, 0.2469, 0.1249], ["O", 0.4399, 0.1609, 0.4178], ["B", 0.8038, 0.52, 0.7584], ["B", 0.7779, 0.1865, 0.1944], ["O", 0.3843, 0.6078, 0.0983], ["O", 0.7393, 0.5146, 0.858], ["O", 0.8684, 0.1126, 0.5954], ["O", 0.6643, 0.9732, 0.8667], ["O", 0.8668, 0.4737, 0.0065], ["O", 0.2394, 0.136, 0.4436], ["O", 0.9564, 0.9913, 0.4717], ["B", 0.8668, 0.0133, 0.5367], ["B", 0.3914, 0.3935, 0.4722], ["O", 0.4751, 0.9854, 0.0769], ["O", 0.4575, 0.8128, 0.5434], ["O", 0.7783, 0.935, 0.0221], ["B", 0.7422, 0.85, 0.4913], ["Y", 0.0944, 0.8734, 0.8109], ["O", 0.1727, 0.6871, 0.2437], ["O", 0.4736, 0.6586, 0.925], ["O", 0.7792, 0.1985, 0.3099], ["Y", 0.3648, 0.6534, 0.543], ["Y", 0.3953, 0.8758, 0.7155], ["O", 0.0025, 0.8027, 0.4162], ["B", 0.0851, 0.6184, 0.2756], ["B", 0.9382, 0.0954, 0.8909], ["B", 0.448, 0.8886, 0.0149], ["O", 0.3393, 0.5853, 0.2933], ["O", 0.6353, 0.8357, 0.457], ["O", 0.078, 0.2392, 0.5109], ["O", 0.4436, 0.6625, 0.7337], ["Y", 0.029, 0.3359, 0.6874], ["O", 0.6737, 0.4133, 0.0148], ["O", 0.1077, 0.5567, 0.3782], ["B", 0.1083, 0.4559, 0.9576], ["B", 0.9249, 0.7383, 0.4664], ["O", 0.5944, 0.8448, 0.7255], ["B", 0.4851, 0.3779, 0.185], ["B", 0.7682, 0.4684, 0.9613], ["O", 0.8575, 0.1133, 0.9703], ["O", 0.7718, 0.9491, 0.5417], ["O", 0.1133, 0.5607, 0.9163], ["Y", 0.6319, 0.6801, 0.7925], ["O", 0.3423, 0.4579, 0.5547], ["O", 0.4526, 0.7895, 0.0739], ["O", 0.1158, 0.9533, 0.3648], ["O", 0.7263, 0.7829, 0.9033], ["O", 0.0548, 0.7774, 0.6644], ["O", 0.295, 0.5976, 0.8564], ["O", 0.2157, 0.2451, 0.1062], ["O", 0.0269, 0.2588, 0.0469], ["B", 0.4343, 0.3431, 0.8248], ["B", 0.7053, 0.1662, 0.3899], ["B", 0.5641, 0.4958, 0.4431], ["O", 0.4916, 0.4893, 0.2125], ["B", 0.7264, 0.8913, 0.9287], ["O", 0.5219, 0.0267, 0.7414], ["O", 0.618, 0.0976, 0.3612], ["O", 0.3774, 0.3368, 0.175], ["O", 0.8994, 0.4676, 0.7337], ["O", 0.3909, 0.1547, 0.0928], ["O", 0.3544, 0.0168, 0.2385], ["O", 0.1518, 0.6305, 0.5582], ["B", 0.268, 0.6796, 0.3063], ["B", 0.8159, 0.2094, 0.5616], ["O", 0.9733, 0.998, 0.8527], ["O", 0.0729, 0.3694, 0.8854], ["B", 0.1481, 0.7249, 0.6291], ["B", 0.805, 0.0437, 0.0438], ["B", 0.1511, 0.1566, 0.5252], ["B", 0.6866, 0.3652, 0.1396], ["Y", 0.8397, 0.4869, 0.5395], ["Y", 0.1276, 0.3699, 0.3948], ["O", 0.9543, 0.6313, 0.4962], ["O", 0.1512, 0.0988, 0.6234]]}, "structure_after_r2scan": {"lattice_angstrom": [[11.643, 0.227, 0.218], [0.227, 12.178, 0.031], [0.218, 0.031, 11.834]], "sites_fractional": [["O", 0.6181, 0.2347, 0.9337], ["O", 0.5309, 0.5862, 0.4755], ["Y", 0.491, 0.1159, 0.9133], ["O", 0.6894, 0.4703, 0.4136], ["B", 0.1247, 0.311, 0.0952], ["O", 0.7237, 0.4486, 0.2082], ["O", 0.7278, 0.1858, 0.4993], ["B", 0.5331, 0.0749, 0.3959], ["B", 0.5828, 0.9467, 0.7775], ["O", 0.2313, 0.7672, 0.6433], ["O", 0.3138, 0.9959, 0.5803], ["O", 0.8284, 0.7762, 0.5465], ["B", 0.2302, 0.0368, 0.6527], ["B", 0.5413, 0.8796, 0.4831], ["O", 0.0426, 0.4618, 0.5172], ["B", 0.0712, 0.5713, 0.4767], ["O", 0.0093, 0.6003, 0.195], ["Y", 0.9408, 0.4472, 0.1564], ["O", 0.5826, 0.3092, 0.1692], ["B", 0.3917, 0.6541, 0.8397], ["O", 0.8551, 0.3168, 0.5704], ["O", 0.1093, 0.7417, 0.8771], ["O", 0.8727, 0.4439, 0.3391], ["B", 0.441, 0.6707, 0.0362], ["O", 0.3897, 0.2511, 0.8557], ["O", 0.9845, 0.1927, 0.8459], ["B", 0.3517, 0.2058, 0.4278], ["O", 0.3303, 0.318, 0.4472], ["O", 0.7845, 0.2765, 0.1301], ["O", 0.5055, 0.402, 0.9043], ["O", 0.4953, 0.9725, 0.4231], ["B", 0.7597, 0.4498, 0.3177], ["B", 0.0361, 0.9244, 0.4823], ["O", 0.2106, 0.9832, 0.7519], ["O", 0.7852, 0.0791, 0.1544], ["O", 0.0862, 0.3333, 0.2117], ["B", 0.027, 0.2647, 0.9233], ["B", 0.4238, 0.5559, 0.2182], ["O", 0.2045, 0.3627, 0.6683], ["O", 0.373, 0.4271, 0.7633], ["B", 0.5945, 0.3405, 0.9467], ["O", 0.1295, 0.4243, 0.0406], ["B", 0.1644, 0.6443, 0.8798], ["Y", 0.2932, 0.9477, 0.3993], ["O", 0.286, 0.7689, 0.3845], ["O", 0.7435, 0.5806, 0.6744], ["B", 0.3008, 0.4129, 0.6755], ["O", 0.3817, 0.8539, 0.8921], ["B", 0.3857, 0.0345, 0.1328], ["O", 0.5152, 0.3905, 0.4644], ["B", 0.3337, 0.2385, 0.1252], ["O", 0.4579, 0.1653, 0.4027], ["B", 0.7971, 0.513, 0.7523], ["B", 0.7898, 0.183, 0.1943], ["O", 0.4403, 0.5821, 0.1064], ["O", 0.7305, 0.5099, 0.8547], ["O", 0.8841, 0.132, 0.6154], ["O", 0.6468, 0.973, 0.871], ["O", 0.866, 0.4685, 0.996], ["O", 0.2543, 0.1469, 0.4311], ["O", 0.9882, 0.9629, 0.5896], ["B", 0.884, 0.0206, 0.5972], ["B", 0.4035, 0.393, 0.495], ["O", 0.4254, 0.9696, 0.0403], ["O", 0.459, 0.8178, 0.53], ["O", 0.7666, 0.9384, 0.0227], ["B", 0.7581, 0.868, 0.5365], ["Y", 0.0632, 0.8729, 0.7663], ["O", 0.1811, 0.6934, 0.2327], ["O", 0.4775, 0.6505, 0.9235], ["O", 0.7987, 0.1972, 0.3101], ["Y", 0.3672, 0.6596, 0.5311], ["Y", 0.3805, 0.8741, 0.7096], ["O", 0.0031, 0.8258, 0.4434], ["B", 0.097, 0.6188, 0.2573], ["B", 0.9272, 0.0935, 0.877], ["B", 0.4045, 0.8636, 0.9991], ["O", 0.358, 0.6125, 0.2972], ["O", 0.6559, 0.8594, 0.4848], ["O", 0.0777, 0.2416, 0.49], ["O", 0.4341, 0.675, 0.7323], ["Y", 0.0262, 0.32, 0.6735], ["O", 0.6737, 0.4049, 0.0148], ["O", 0.1191, 0.5527, 0.3574], ["B", 0.1054, 0.4458, 0.93], ["B", 0.9419, 0.7502, 0.5101], ["O", 0.5893, 0.8493, 0.7235], ["B", 0.4836, 0.3621, 0.2028], ["B", 0.7644, 0.4626, 0.9561], ["O", 0.858, 0.1082, 0.9719], ["O", 0.7834, 0.9708, 0.5761], ["O", 0.1088, 0.5443, 0.8789], ["Y", 0.629, 0.6865, 0.7915], ["O", 0.3516, 0.4649, 0.5711], ["O", 0.4155, 0.7749, 0.0737], ["O", 0.1141, 0.9843, 0.4303], ["O", 0.7115, 0.787, 0.9095], ["O", 0.0269, 0.7484, 0.6368], ["O", 0.2854, 0.631, 0.8762], ["O", 0.229, 0.2438, 0.0851], ["O", 0.0345, 0.2528, 0.0355], ["B", 0.4192, 0.3549, 0.8419], ["B", 0.7231, 0.1584, 0.3892], ["B", 0.5738, 0.4885, 0.4494], ["O", 0.481, 0.4627, 0.2551], ["B", 0.7129, 0.8937, 0.9333], ["O", 0.496, 0.0208, 0.7538], ["O", 0.6406, 0.0894, 0.3568], ["O", 0.3756, 0.3212, 0.1895], ["O", 0.894, 0.4564, 0.7236], ["O", 0.4046, 0.1453, 0.1011], ["O", 0.3428, 0.0029, 0.2304], ["O", 0.1614, 0.6235, 0.5388], ["B", 0.2724, 0.697, 0.3008], ["B", 0.8212, 0.2146, 0.5593], ["O", 0.9426, 0.0007, 0.82], ["O", 0.0672, 0.3574, 0.8669], ["B", 0.1363, 0.7136, 0.6085], ["B", 0.8024, 0.041, 0.0455], ["B", 0.1593, 0.1661, 0.5128], ["B", 0.6914, 0.3564, 0.139], ["Y", 0.849, 0.4958, 0.5301], ["Y", 0.137, 0.369, 0.3766], ["O", 0.9625, 0.6378, 0.4782], ["O", 0.1639, 0.1294, 0.622]]}, "run_times": ["r²SCAN and HSE06 on the channel's crystal in our DFT code (8 atoms): 8 s on 16 vCPUs (Intel Xeon).", "melt, quench and vibrations of the glass with PET-MAD, 6 runs (125 atoms): 1,165 to 4,901 s each on 4 vCPUs (AMD EPYC, Intel Xeon).", "r²SCAN relaxation of the glass in our DFT code, 6 runs (125 atoms): 415 to 744 s each on 16 vCPUs (AMD EPYC, Intel Xeon).", "levels of the glass in our DFT code, once with HSE06 and twice with dielectric-dependent PBE0, 6 runs (125 atoms): 225 to 675 s each on 16 vCPUs (AMD EPYC, Intel Xeon).", "melt and quench of the insulator on the channel with PET-MAD, 10 runs (295 atoms): 1,354 to 3,001 s each on 16 vCPUs (AMD EPYC, Intel Xeon).", "r²SCAN relaxation of the stack in our DFT code, 10 runs (391 atoms): 212 to 540 s each on 16 vCPUs (Intel Xeon)."]}